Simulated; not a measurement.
{"formula": "Zr3PdZn2", "space_group": "P4mm", "property": "relaxed structure and formation energy", "method": {"name": "r²SCAN", "program": "dft", "known_error": "On alloys and other crystals with few anions or none in our tests, it missed measured formation enthalpies by 0.05 eV per atom and volumes by 1.5% on average. Its competing phases and elements may have used any of our builds. Put on one zero, their energies agreed within 0.13 meV per atom in nine of ten, but about one magnetic run in fifty ended in another state."}, "notes": ["A learned potential took the relaxation's first steps, and DFT finished it. No distortion of lower symmetry was looked for, except any that an order of spins or orbitals brings, so the crystal may be unstable against one.", "The hull is built from a list of measured and predicted phases of these elements, in the same method. Most of those were relaxed by a learned potential and then loosely by DFT, which in a few left the potential's cell as it was.", "In our tests the cohesive energies of 22 transition metals missed by 0.4 eV per atom on average, and a compound carries its elements' errors in proportion.", "The states at the Fermi level are averaged over about 0.1 eV.", "A label such as Zr1 counts that element's sites, in the structure's order.", "The formation energy is relative to ω-Zr (lower in r²SCAN than its usual form), fcc Pd (ferromagnetic in r²SCAN, unlike the real metal; the moments lower that metal by about 10 meV per Pd atom) and hcp Zn.", "Our list of phases has no other structure of this formula, so none was compared."], "structure": {"cell": {"a": 3.365, "c": 9.876}, "sites": [["Zr", "1a", 0, 0, 0], ["Zr", "1a", 0, 0, 0.3354], ["Zr", "1b", 0.5, 0.5, 0.5411], ["Pd", "1b", 0.5, 0.5, 0.8425], ["Zn", "1a", 0, 0, 0.7085], ["Zn", "1b", 0.5, 0.5, 0.1655]], "relaxed_in": "r²SCAN", "before_relaxation": {"source": "a calculated one from the Open Quantum Materials Database", "space_group": "P4mm", "cell": {"a": 3.391, "c": 9.828}, "sites": [["Zr", "1a", 0, 0, 0], ["Zr", "1a", 0, 0, 0.3336], ["Zr", "1b", 0.5, 0.5, 0.5369], ["Pd", "1b", 0.5, 0.5, 0.8393], ["Zn", "1a", 0, 0, 0.7043], ["Zn", "1b", 0.5, 0.5, 0.1655]]}}, "values": {"formation_energy_eV_per_atom": -0.387, "energy_above_hull_meV_per_atom": 54, "cohesive_energy_eV_per_atom": 4.41, "band_gap_eV": 0.0, "states_at_fermi_level_per_eV_per_atom": 0.69, "unenhanced_sommerfeld_coefficient_mJ_per_K2_per_mol_of_atoms": 1.64, "density_g_per_cm3": 7.59, "volume_Å3_per_atom": 18.63, "magnetic_order": "none", "dimensions_of_bonding": 3, "is_polar": true, "nearest_neighbours_Å": {"Pd–Zn": 2.72, "Zr–Pd": 2.84, "Zr–Zn": 2.88}, "neighbours": {"Zr1": "4 Pd at 2.84 Å, 5 Zn (1 at 2.88 and 4 at 2.89 Å) and 5 Zr (1 at 3.31 and 4 at 3.36 Å)", "Zr2": "4 Zn at 2.91 Å and 9 Zr (4 at 3.13, 1 at 3.31 and 4 at 3.36 Å)", "Zr3": "4 Zn at 2.90 Å, 1 Pd at 2.98 Å and 8 Zr (4 at 3.13 and 4 at 3.36 Å)", "Pd": "5 Zn (4 at 2.72 and 1 at 3.19 Å) and 5 Zr (4 at 2.84 and 1 at 2.98 Å)", "Zn1": "4 Pd at 2.72 Å and 5 Zr (1 at 2.88 and 4 at 2.90 Å)", "Zn2": "8 Zr (4 at 2.89 and 4 at 2.91 Å) and 1 Pd at 3.19 Å"}, "shortest_distances_of_other_pairs_Å": {"Pd–Pd": 3.36, "Zn–Zn": 3.36}, "lowest_mixture_of_other_formulas": [{"formula": "ZrZn", "space_group": "Pm-3m", "share_of_atoms": 0.667, "formation_energy_eV_per_atom": -0.322, "structure_is_from": "the Materials Project"}, {"formula": "ZrPd", "space_group": "Cmcm", "share_of_atoms": 0.333, "formation_energy_eV_per_atom": -0.68, "structure_is_from": "the Materials Project"}], "energy_above_that_mixture_meV_per_atom": 54}, "notes_on_the_results": {"notes": ["No lower state came from starting with parallel or opposed spins. The relaxation ended with a net 0.07 μB in its cell of 6 atoms, which counts as only a trace, so the final run had no spin."]}, "run_times": {"relaxation_and_ground_state": ["The learned potential PET-MAD, first guess at the structure, which DFT may not use (6 atoms): 10 s on 4 vCPUs (AMD EPYC).", "r²SCAN single point, 10 runs: from 7 s (6 atoms, 288 k-points, light settings) to 53 s (12 atoms, 144 k-points, spin-polarised, light settings) on 4 vCPUs (Intel Xeon), summing to 4.0 min.", "r²SCAN single point (12 atoms, 144 k-points, spin-polarised, light settings): 19 s on 16 vCPUs (Intel Xeon).", "r²SCAN relaxation (6 atoms, 324 k-points, spin-polarised, 5 steps): 27 s on 16 vCPUs (Intel Xeon).", "r²SCAN single point with band energies (6 atoms, 384 k-points, bands at 196 k-points): 31 s on 4 vCPUs (Intel Xeon).", "Together these used 31 vCPU-minutes."]}}